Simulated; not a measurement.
{"formula": "Sr2PdAg3In4", "space_group": "P-4m2", "property": "orbital make-up of the electronic states", "method": {"name": "r²SCAN, with Löwdin's projections of the states", "program": "our DFT code", "known_error": "In our tests on 61 crystals, our DFT code and VASP agreed within 0.05 eV on a centre and 1 point on a share nine times in ten, but another choice of orbitals often changes a share by 10 to 60% of itself, and typically moves a centre by 0.1 eV, or by 0.3 for an early metal's d and 0.7 for a metal's p."}, "notes": ["Our DFT code projects the states on free atoms' orbitals, made orthogonal by Löwdin's method, and our own script averages over energy, so counts and shares are approximate.", "A shell's centre is the mean energy of the middle 80% of its filled states, over all its element's atoms, and its marks are the means around their 10% and 90% points. Its count includes its share of the bonds, so a formally empty shell has one too.", "Energies are from the Fermi level, and states are counted down to −12 eV, or −17 for In 5s and In 5p. A shell may have gaps between its marks, so its centre is a mean and needn't be a level. Weight in a distant band can pull a mark far out, and the centre too.", "Densities of states are of both spins, and are converged to about 5%, except beside narrow peaks and in dips. Those at the Fermi level are averaged over about 0.1 eV, so beside a steep edge they take in its tail.", "The rest of the states lies in shells that aren't named, such as most elements' outer s, or in no orbital, as between the atoms. Most metals' empty p shells aren't projected on, so their neighbours' counts and shares take in part of that weight.", "The empty d shell of Sr is projected on for the shares, and not for the counts.", "The d shell of Sr is wide enough to take in part of the neighbours' states, so its weight at the Fermi level can be too high.", "These states are calculated without spin–orbit coupling, which would split In 5p."], "structure": {"cell": {"a": 4.684, "c": 11.409}, "sites": [["Sr", "2g", 0, 0.5, 0.2419], ["Pd", "1a", 0, 0, 0], ["Ag", "1b", 0.5, 0.5, 0], ["Ag", "2g", 0, 0.5, 0.6415], ["In", "1c", 0.5, 0.5, 0.5], ["In", "1d", 0, 0, 0.5], ["In", "2g", 0, 0.5, 0.882]], "relaxed_in": "r²SCAN", "starting_structure": "a calculated one from the Alexandria database"}, "values": {"filled_shells": {"Pd 4d": {"electrons_per_atom": 9.4, "centre_eV": -2.85, "lower_mark_eV": -3.7, "upper_mark_eV": -1.9}, "Ag 4d": {"electrons_per_atom": 9.8, "centre_eV": -5.15, "lower_mark_eV": -5.8, "upper_mark_eV": -4.4}, "In 5s": {"electrons_per_atom": 1.4, "centre_eV": -5.51, "lower_mark_eV": -7.6, "upper_mark_eV": -1.5}, "In 5p": {"electrons_per_atom": 2.5, "centre_eV": -2.28, "lower_mark_eV": -5.7, "upper_mark_eV": -0.3}}, "states_at_the_fermi_level_per_eV_per_atom": 0.51, "mean_states_per_eV_per_atom_in_ranges_from_the_fermi_level": {"−1.5 to 0 eV": 0.46, "−0.3 to 0 eV": 0.5, "0 to 0.3 eV": 0.47, "0 to 1.5 eV": 0.41}, "shares_at_the_fermi_level_percent": {"In 5p": 56, "Sr 4d": 23, "Pd 4d": 4, "In 5s": 4, "Ag 4d": 4, "the rest": 9}, "states_at_the_fermi_level_per_eV_per_atom_of_its_element": {"Sr 4d": 0.58, "Pd 4d": 0.23, "Ag 4d": 0.062, "In 5s": 0.055, "In 5p": 0.71}}, "ground_state": {"method": "r²SCAN", "program": "our DFT code", "energy_above_hull_meV_per_atom": 53, "magnetic_order": "none"}, "notes_on_the_results": {"notes": ["Within 1.5 eV of the Fermi level the density of states, per eV and atom and averaged over about 0.1 eV, is highest (0.51) at the Fermi level. Within 1.5 eV of the Fermi level it is lowest (0.31) at the lower end of that range."]}, "run_times": {"this_property": ["Our DFT code, r²SCAN single point with density of states, 2 runs (10 atoms, 192 k-points, 1,176-point k-mesh for the density of states): 38 to 40 s each on 16 vCPUs (AMD EPYC).", "Of these, the runs added for the analysis of the shells (methods run: r²SCAN) used 11 vCPU-minutes.", "Of these, the runs added for the analysis of the Fermi level (methods run: r²SCAN) used 10 vCPU-minutes.", "A calculation may also rest on runs that weren't added for it."]}}